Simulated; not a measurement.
{"formula": "LaAu9Sn2", "space_group": "R-3m", "property": "plasma frequency and Fermi velocity", "method": {"name": "r²SCAN", "program": "The DFT code and BoltzTraP2 26.3.1", "known_error": "In our tests on 28 metals, its plasma frequencies missed the measured ones by 13% in the median and were mostly too high, most of all in the magnets Fe and FeSn, at 1.7 and 2.6 times the measured."}, "notes": ["BoltzTraP2 interpolated the bands from 663 irreducible k-points. The sums over the Fermi surface are at 300 K, without spin–orbit coupling. The plasma frequency is Drude's, unscreened. All electrons are taken to have one mean free path λ, which isn't calculated. Correlations that make electrons heavier are left out."], "values": {"plasma_frequency_eV": 3.68, "rms_fermi_velocity_1e5_m_per_s": 4.93, "resistivity_times_mean_free_path_1e-16_ohm_m2": 19.5, "lowest_plasma_frequency_eV": 3.48, "highest_plasma_frequency_eV": 4.05, "resistivity_times_mean_free_path_along_best_axis_1e-16_ohm_m2": 17.1, "resistivity_times_mean_free_path_along_worst_axis_1e-16_ohm_m2": 21.1}, "structure": {"cell": {"a": 5.625, "c": 27.451}, "sites": [["La", "3a", 0, 0, 0], ["Au", "3b", 0, 0, 0.5], ["Au", "6c", 0, 0, 0.3334], ["Au", "18h", 0.1651, 0.8349, 0.2494], ["Sn", "6c", 0, 0, 0.1492]], "relaxed_in": "r²SCAN", "starting_structure": "a calculated one from the Alexandria database"}, "ground_state": {"method": "r²SCAN", "program": "dft", "energy_above_hull_meV_per_atom": 105, "magnetic_order": "none"}, "notes_on_the_results": {"notes": ["The plasma frequency is 3.48 eV in the ab plane and 4.05 along c, with a root mean square of 3.68. On their own k-mesh, these sums have 0.45 states per eV and atom at the Fermi level.", "The resistivity times λ is 21.1 × 10⁻¹⁶ Ω m² in the ab plane and 17.1 along c, with a harmonic mean of 19.5."]}, "run_times": {"this_property": ["r²SCAN single point with band energies (12 atoms, 196 k-points, bands at 42 k-points): 47 s on 4 vCPUs (Intel Xeon).", "r²SCAN single point with band energies, 6 runs (12 atoms, 196 k-points): from 15 s (bands at 98 k-points) to 42 s (bands at 320 k-points) on 16 vCPUs, summing to 3.2 min.", "BoltzTraP2, band interpolation and Boltzmann transport, 4 runs (12 atoms, 7 bands): from 4 s (42 irreducible k-points) to 6 s (663 irreducible k-points) on 4 vCPUs (Intel Xeon), summing to 19 s.", "Together these used 56 vCPU-minutes."]}}